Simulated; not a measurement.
{"formula": "SrRh6Ge4", "space_group": "P-6m2", "property": "relaxed structure and formation energy", "method": {"name": "r²SCAN", "program": "dft", "known_error": "On alloys and other crystals with few anions or none in our tests, it missed measured formation enthalpies by 0.05 eV per atom and volumes by 1.5% on average. Its competing phases and elements may have used any of our builds. Put on one zero, their energies agreed within 0.13 meV per atom in nine of ten, but about one magnetic run in fifty ended in another state."}, "notes": ["A learned potential took the relaxation's first steps, and DFT finished it. No distortion of lower symmetry was looked for, except any that an order of spins or orbitals brings, so the crystal may be unstable against one.", "The hull is built from a list of measured and predicted phases of these elements, in the same method. Most of those were relaxed by a learned potential and then loosely by DFT, which in a few left the potential's cell as it was.", "In our tests the cohesive energies of 22 transition metals missed by 0.4 eV per atom on average, and a compound carries its elements' errors in proportion.", "The states at the Fermi level are averaged over about 0.1 eV.", "A label such as Rh1 counts that element's sites, in the structure's order.", "The formation energy is relative to fcc Sr (ferromagnetic in r²SCAN, unlike the real metal; the moments lower that metal by about 8 meV per Sr atom), fcc Rh and diamond Ge.", "Our list of phases has no other structure of this formula, so none was compared."], "structure": {"cell": {"a": 7.186, "c": 3.867}, "sites": [["Sr", "1a", 0, 0, 0], ["Rh", "3j", 0.5335, 0.4665, 0], ["Rh", "3k", 0.2022, 0.7978, 0.5], ["Ge", "1c", "1/3", "2/3", 0], ["Ge", "3k", 0.8004, 0.1996, 0.5]], "relaxed_in": "r²SCAN", "before_relaxation": {"source": "a calculated one from the Open Quantum Materials Database", "space_group": "P-6m2", "cell": {"a": 7.258, "c": 3.898}, "sites": [["Sr", "1a", 0, 0, 0], ["Rh", "3j", 0.5334, 0.4666, 0], ["Rh", "3k", 0.2016, 0.7984, 0.5], ["Ge", "1c", "1/3", "2/3", 0], ["Ge", "3k", 0.8002, 0.1998, 0.5]]}}, "values": {"formation_energy_eV_per_atom": -0.68, "energy_above_hull_meV_per_atom": 0, "cohesive_energy_eV_per_atom": 5.22, "band_gap_eV": 0.0, "states_at_fermi_level_per_eV_per_atom": 0.38, "unenhanced_sommerfeld_coefficient_mJ_per_K2_per_mol_of_atoms": 0.89, "density_g_per_cm3": 9.56, "volume_Å3_per_atom": 15.72, "magnetic_order": "none", "dimensions_of_bonding": 3, "is_polar": false, "nearest_neighbours_Å": {"Rh–Ge": 2.49, "Sr–Ge": 3.15}, "neighbours": {"Sr": "6 Ge at 3.15 Å and 12 Rh (6 at 3.17 and 6 at 3.62 Å)", "Rh1": "5 Ge (1 at 2.49 and 4 at 2.55 Å), 6 Rh (2 at 2.87 and 4 at 2.92 Å) and 2 Sr at 3.62 Å", "Rh2": "4 Ge (2 at 2.50 and 2 at 2.53 Å), 6 Rh (2 at 2.83 and 4 at 2.92 Å) and 2 Sr at 3.17 Å", "Ge1": "9 Rh (3 at 2.49 and 6 at 2.53 Å) [tricapped trigonal prism]", "Ge2": "6 Rh (2 at 2.50 and 4 at 2.55 Å), 2 Ge at 2.88 Å and 2 Sr at 3.15 Å"}, "shortest_distances_of_other_pairs_Å": {"Sr–Sr": 3.87}, "lowest_mixture_of_other_formulas": [{"formula": "SrRh3Ge2", "space_group": "Imma", "share_of_atoms": 0.545, "formation_energy_eV_per_atom": -0.762, "structure_is_from": "our own calculations"}, {"formula": "Rh3Ge2", "space_group": "P-3m1", "share_of_atoms": 0.455, "formation_energy_eV_per_atom": -0.516, "structure_is_by_analogy": true}], "energy_above_that_mixture_meV_per_atom": -29}, "notes_on_the_results": {"notes": ["The relaxed crystal is itself among the listed phases, one from OQMD.", "No lower state came from starting with parallel spins."]}, "run_times": {"relaxation_and_ground_state": ["The learned potential PET-MAD, first guess at the structure, which DFT may not use (11 atoms): 10 s on 4 vCPUs (AMD EPYC).", "r²SCAN single point, 5 runs (11 atoms): from 15 s (225 k-points, light settings) to 28 s (637 k-points) on 4 vCPUs (AMD EPYC), summing to 1.9 min.", "r²SCAN relaxation (11 atoms, 270 k-points, 4 steps): 9 s on 16 vCPUs (AMD EPYC).", "r²SCAN single point with band energies (11 atoms, 360 k-points, bands at 128 k-points): 13 s on 16 vCPUs (AMD EPYC).", "Together these used 14 vCPU-minutes."]}}